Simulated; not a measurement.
{"formula": "MnRu5Ir6", "space_group": "Cmmm", "property": "plasma frequency and Fermi velocity", "method": {"name": "r²SCAN", "program": "The DFT code and BoltzTraP2 26.3.1", "known_error": "In our tests on 28 metals, its plasma frequencies missed the measured ones by 13% in the median and were mostly too high, most of all in the magnets Fe and FeSn, at 1.7 and 2.6 times the measured."}, "notes": ["BoltzTraP2 interpolated the bands from 12032 irreducible k-points. The sums over the Fermi surface are at 300 K, without spin–orbit coupling. The plasma frequency is Drude's, unscreened. All electrons are taken to have one mean free path λ, which isn't calculated. Correlations that make electrons heavier are left out.", "These are the figures of the magnetic order that is given, and can change much with that order.", "The remaining notes are on the crystal's structure and ground state.", "A non-collinear magnetic order, of which none was calculated, may be lower.", "r²SCAN can give a metal moments that are too large, or that the real one lacks, and can choose the wrong order."], "values": {"plasma_frequency_eV": 4.22, "rms_fermi_velocity_1e5_m_per_s": 3.32, "resistivity_times_mean_free_path_1e-16_ohm_m2": 10.2, "lowest_plasma_frequency_eV": 3.8, "highest_plasma_frequency_eV": 4.66, "resistivity_times_mean_free_path_along_best_axis_1e-16_ohm_m2": 8.72, "resistivity_times_mean_free_path_along_worst_axis_1e-16_ohm_m2": 12.4}, "structure": {"cell": {"a": 3.809, "b": 11.464, "c": 7.619}, "sites": [["Mn", "2a", 0, 0, 0], ["Ru", "2d", 0, 0, 0.5], ["Ru", "4i", 0, 0.3285, 0], ["Ru", "4j", 0, 0.3327, 0.5], ["Ir", "4l", 0, 0.5, 0.2532], ["Ir", "8n", 0, 0.1669, 0.2501]], "relaxed_in": "r²SCAN", "starting_structure": "a calculated one from the Alexandria database"}, "ground_state": {"method": "r²SCAN", "program": "dft", "energy_above_hull_meV_per_atom": 39, "magnetic_order": "antiferromagnetic"}, "notes_on_the_results": {"notes": ["The plasma frequency is 4.66 eV along a, 4.15 along b and 3.80 along c, with a root mean square of 4.22. On their own k-mesh, these sums have 0.86 states per eV and atom at the Fermi level.", "The resistivity times λ is 8.72 × 10⁻¹⁶ Ω m² along a, 10.3 along b and 12.4 along c, with a harmonic mean of 10.2."]}, "run_times": {"this_property": ["r²SCAN single point with band energies, 98 runs (24 atoms, 324 k-points, spin-polarised): from 57 s (bands at 141 k-points) to 6.6 min (bands at 245 k-points) on 16 vCPUs, summing to 3.9 h.", "BoltzTraP2, band interpolation and Boltzmann transport, 5 runs (24 atoms, 40 bands): from 5 s (44 irreducible k-points) to 31 s (1,961 irreducible k-points) on 4 vCPUs (Intel Xeon), summing to 59 s.", "BoltzTraP2, band interpolation and Boltzmann transport, 2 runs (24 atoms, 40 bands): 2.1 min (5,719 irreducible k-points) and 11 min (12,032 irreducible k-points) on 32 vCPUs (Intel Xeon).", "Together these used 69 vCPU-hours."]}}